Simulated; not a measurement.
{"material": "amorphous Ta₀.₈Si₀.₂O₂.₄ on Si", "family": "amorphous insulators on silicon, germanium and other cubic channels", "design": {"channel": "Si", "host": "Ta", "guest": "Si", "share": 0.2, "nitrogen": 0}, "what": "one periodic stack of amorphous Ta₀.₈Si₀.₂O₂.₄ and Si(001), with two interfaces", "formula": "Ta28O100Si95", "method": "A stack is periodic, with two abrupt interfaces on Si(001), and has no native oxide, interlayer, hydrogen or fixed charge. The insulator has just enough extra anions to take the electrons of the faces' cut bonds. The insulator was melted and quenched between the faces by the learned potential PET-MAD, with every mass set to 25 u, under restraints that keep the channel whole, its back bonds free of anions, the anions apart and the film unpolarised. Then r²SCAN relaxed it for up to about eight steps at one k-point, with the channel's inner planes held, and lined up the two sides by the potentials at their atoms. The insulator's edges are medians over 6 cells of the glass alone, which PET-MAD quenched and r²SCAN relaxed. They are from PBE0 with 1/ε∞ of exact exchange, in one snapshot of PET-MAD's zero-point and 300 K vibrations. The channel's edges are HSE06's at r²SCAN's lattice, with the valence edge raised as spin–orbit coupling raises r²SCAN's. The code is our DFT code, but for the channel's lattice and spin–orbit shift and the glass's ε∞, which are VASP's.", "check_against_measurements": {"summary": "This method failed its check, against internal photoemission from one group on 12 channels and photoemission from seven groups on silicon. Between channels, a change in the insulator's conduction edge over the channel's valence edge was 0.68 eV off (root mean square), where 0.5 was allowed and predicting no change gives 0.70. A change of insulator was 0.69 eV off for electrons, against 0.64, and 0.87 for holes, against 0.92. Without silica, both were about twice as far off as predicting no change. Against internal photoemission, the conduction edges of insulators other than silica lay 0.5 eV too low on silicon, on average, and 0.5 eV too high on germanium. Barriers for holes were 0.7 eV too high on average, and Al₂O₃'s and HfO₂'s on silicon 0.9 to 2.3 eV too high. Nine of the alloy channels weren't compared, SiGe among them. The channel's gap, which the barrier for electrons subtracts, is unchecked, as are the density, the permittivity and the bonds.", "properties": {}}, "caveats": ["The potential feels no long-range field, and it sets where the ions near the interface end up, and so the interface's dipole. Melting eight pairs again in r²SCAN moved their mean barriers by up to 0.7 eV, and the standard errors leave that out.", "A stack has a gap if r²SCAN gives it over 0.3 eV at its one k-point. The others are averaged in, and the mean is unsound if they are the majority.", "By our own rule, a cell is partly crystallised if its cations' strongest Bragg peak is over half a perfect crystal's. Glassy ones have 0.15 to 0.4 of it, and some lie between.", "The hybrid's gaps of these glasses can miss those of real films by about 2 eV either way. Silica's is 9.9 eV against a measured 8.9 (Afanas'ev and Stesmans, 2000)."], "against_photoemission": "This very pair wasn't compared. In the check's Ta₂O₅ on Si, the barrier for holes is 0.53 eV above one group's measured value. This design may miss by another amount.", "this_stack": {"electron_barrier_ev": 0.874, "hole_barrier_ev": 4.063, "r2scan_gap_at_one_k_point_ev": 1.04}, "mean_of_all_stacks": {"electron_barrier_ev": 0.762, "hole_barrier_ev": 4.175, "percent_with_a_gap": 100.0}, "partly_crystallised": false, "strongest_bragg_peak_of_the_cations": 0.257, "mean_atom_of_the_channel_faces": {"bonds_to_insulator_anions": 2.0, "bonds_to_insulator_cations": 0.0, "bonds_along_the_face": 0.0, "share_with_under_four_bonds": 0.0}, "largest_force_left_ev_angstrom": 0.05, "quench_ps": 13.8, "structure_from_learned_potential": {"lattice_angstrom": [[10.88, 0.0, 0.0], [0.0, 10.88, 0.0], [0.0, 0.0, 34.186]], "sites_fractional": [["Si", 0.006, 0.0141, 0.3886], ["Si", 0.2147, 0.2132, 0.3974], ["Si", 0.9785, 0.4801, 0.3982], ["Si", 0.2714, 0.7838, 0.3995], ["Si", 0.4689, 0.996, 0.3973], ["Si", 0.781, 0.2622, 0.3924], ["Si", 0.5228, 0.4946, 0.4038], ["Si", 0.7102, 0.7229, 0.403], ["Si", 0.126, 0.3757, 0.3601], ["Si", 0.363, 0.1248, 0.3552], ["Si", 0.1282, 0.8724, 0.3557], ["Si", 0.3767, 0.6199, 0.3653], ["Si", 0.6257, 0.3703, 0.3582], ["Si", 0.8746, 0.1252, 0.3502], ["Si", 0.6168, 0.8749, 0.3619], ["Si", 0.8689, 0.6304, 0.3622], ["Si", 0.0053, 0.2556, 0.3165], ["Si", 0.2471, 0.9975, 0.3157], ["Si", 0.9962, 0.747, 0.3194], ["Si", 0.2528, 0.5019, 0.3212], ["Si", 0.4974, 0.2494, 0.3186], ["Si", 0.7424, 0.9931, 0.3181], ["Si", 0.496, 0.7467, 0.3208], ["Si", 0.7506, 0.5013, 0.3194], ["Si", 0.125, 0.125, 0.2785], ["Si", 0.375, 0.375, 0.2785], ["Si", 0.125, 0.625, 0.2785], ["Si", 0.375, 0.875, 0.2785], ["Si", 0.625, 0.125, 0.2785], ["Si", 0.875, 0.375, 0.2785], ["Si", 0.625, 0.625, 0.2785], ["Si", 0.875, 0.875, 0.2785], ["Si", 0.0, 0.0, 0.2387], ["Si", 0.25, 0.25, 0.2387], ["Si", 0.0, 0.5, 0.2387], ["Si", 0.25, 0.75, 0.2387], ["Si", 0.5, 0.0, 0.2387], ["Si", 0.75, 0.25, 0.2387], ["Si", 0.5, 0.5, 0.2387], ["Si", 0.75, 0.75, 0.2387], ["Si", 0.125, 0.375, 0.1989], ["Si", 0.375, 0.125, 0.1989], ["Si", 0.125, 0.875, 0.1989], ["Si", 0.375, 0.625, 0.1989], ["Si", 0.625, 0.375, 0.1989], ["Si", 0.875, 0.125, 0.1989], ["Si", 0.625, 0.875, 0.1989], ["Si", 0.875, 0.625, 0.1989], ["Si", 0.0, 0.25, 0.1591], ["Si", 0.25, 0.0, 0.1591], ["Si", 0.0, 0.75, 0.1591], ["Si", 0.25, 0.5, 0.1591], ["Si", 0.5, 0.25, 0.1591], ["Si", 0.75, 0.0, 0.1591], ["Si", 0.5, 0.75, 0.1591], ["Si", 0.75, 0.5, 0.1591], ["Si", 0.125, 0.125, 0.1193], ["Si", 0.375, 0.375, 0.1193], ["Si", 0.125, 0.625, 0.1193], ["Si", 0.375, 0.875, 0.1193], ["Si", 0.625, 0.125, 0.1193], ["Si", 0.875, 0.375, 0.1193], ["Si", 0.625, 0.625, 0.1193], ["Si", 0.875, 0.875, 0.1193], ["Si", 0.9979, 0.0077, 0.0816], ["Si", 0.2483, 0.2498, 0.0773], ["Si", 0.0091, 0.4967, 0.0796], ["Si", 0.2514, 0.7452, 0.0802], ["Si", 0.5014, 0.9998, 0.0779], ["Si", 0.7473, 0.2518, 0.0788], ["Si", 0.4991, 0.5008, 0.0793], ["Si", 0.7483, 0.7507, 0.0805], ["Si", 0.1277, 0.3756, 0.0349], ["Si", 0.3759, 0.1261, 0.0372], ["Si", 0.126, 0.8816, 0.0463], ["Si", 0.3745, 0.6215, 0.0386], ["Si", 0.6236, 0.3797, 0.0385], ["Si", 0.8795, 0.1306, 0.04], ["Si", 0.6255, 0.8689, 0.0383], ["Si", 0.8886, 0.6348, 0.0447], ["Si", 0.9687, 0.281, 0.997], ["Si", 0.2637, 0.9728, 0.0032], ["Si", 0.9885, 0.783, 0.0051], ["Si", 0.2772, 0.48, 0.9955], ["Si", 0.4839, 0.2684, 0.9978], ["Si", 0.7772, 0.9796, 0.0046], ["Si", 0.4761, 0.7646, 0.9983], ["Si", 0.7758, 0.5014, 0.008], ["O", 0.4263, 0.4914, 0.6669], ["O", 0.7138, 0.9968, 0.8152], ["Ta", 0.5114, 0.3289, 0.9055], ["Ta", 0.363, 0.2718, 0.7835], ["O", 0.5314, 0.8248, 0.8505], ["O", 0.7494, 0.7948, 0.4433], ["O", 0.101, 0.1171, 0.4061], ["O", 0.9948, 0.1512, 0.4853], ["Ta", 0.0237, 0.4632, 0.4978], ["O", 0.0912, 0.3977, 0.9009], ["O", 0.1194, 0.6744, 0.8928], ["O", 0.9425, 0.2017, 0.8782], ["O", 0.6094, 0.434, 0.9366], ["O", 0.5108, 0.5048, 0.7334], ["O", 0.9493, 0.8198, 0.4831], ["O", 0.5303, 0.0164, 0.7094], ["O", 0.1901, 0.504, 0.8395], ["O", 0.4818, 0.3951, 0.4383], ["O", 0.9024, 0.8943, 0.8424], ["O", 0.9638, 0.5195, 0.5506], ["Ta", 0.0992, 0.7322, 0.6568], ["O", 0.7365, 0.4564, 0.8047], ["Ta", 0.5195, 0.3773, 0.6962], ["O", 0.2352, 0.5338, 0.9533], ["Ta", 0.6288, 0.0606, 0.9201], ["O", 0.6205, 0.2323, 0.4917], ["O", 0.857, 0.687, 0.9012], ["O", 0.8711, 0.3776, 0.401], ["O", 0.3209, 0.8353, 0.9075], ["O", 0.1774, 0.0953, 0.5451], ["O", 0.104, 0.0595, 0.6148], ["O", 0.5269, 0.2122, 0.9546], ["O", 0.9158, 0.629, 0.8262], ["Ta", 0.8507, 0.3204, 0.6683], ["O", 0.4879, 0.2422, 0.6558], ["O", 0.7524, 0.5907, 0.9696], ["O", 0.0493, 0.8962, 0.8956], ["O", 0.1343, 0.3411, 0.5029], ["O", 0.9666, 0.1869, 0.6802], ["O", 0.0463, 0.9038, 0.6789], ["O", 0.6923, 0.3516, 0.6902], ["O", 0.3755, 0.8865, 0.4121], ["O", 0.086, 0.5902, 0.6233], ["O", 0.1763, 0.9763, 0.4772], ["Ta", 0.2054, 0.9507, 0.578], ["Ta", 0.293, 0.8502, 0.7797], ["O", 0.8788, 0.3616, 0.4932], ["O", 0.1712, 0.7353, 0.8059], ["Si", 0.6649, 0.3347, 0.8213], ["O", 0.0282, 0.1091, 0.8138], ["O", 0.3805, 0.3726, 0.9861], ["Si", 0.8453, 0.8992, 0.4588], ["O", 0.3611, 0.1889, 0.5037], ["O", 0.8205, 0.9413, 0.589], ["Ta", 0.1751, 0.1432, 0.4922], ["Ta", 0.0846, 0.0634, 0.6678], ["O", 0.6143, 0.3838, 0.8636], ["Ta", 0.1635, 0.836, 0.9284], ["O", 0.4287, 0.2521, 0.7265], ["O", 0.583, 0.8343, 0.6032], ["Ta", 0.4746, 0.2318, 0.4657], ["O", 0.5345, 0.2916, 0.7995], ["Ta", 0.8224, 0.1913, 0.4881], ["O", 0.8806, 0.8787, 0.99], ["O", 0.5372, 0.1662, 0.8854], ["O", 0.5528, 0.9151, 0.9202], ["O", 0.783, 0.2039, 0.6303], ["Ta", 0.2225, 0.5175, 0.8963], ["Ta", 0.7481, 0.0943, 0.5897], ["O", 0.2283, 0.1657, 0.763], ["Ta", 0.6245, 0.8583, 0.8037], ["O", 0.9225, 0.9475, 0.4215], ["O", 0.4679, 0.8803, 0.7787], ["Si", 0.4943, 0.9516, 0.5985], ["O", 0.8403, 0.5973, 0.7531], ["O", 0.8003, 0.1747, 0.546], ["Ta", 0.4183, 0.1095, 0.6811], ["Ta", 0.1167, 0.7951, 0.4876], ["O", 0.7005, 0.8605, 0.7474], ["Si", 0.1762, 0.1146, 0.8059], ["O", 0.9893, 0.2492, 0.9512], ["O", 0.0684, 0.5242, 0.7591], ["O", 0.7215, 0.9542, 0.6582], ["O", 0.1443, 0.8421, 0.5417], ["O", 0.0024, 0.6607, 0.6988], ["O", 0.5789, 0.0674, 0.584], ["Ta", 0.4794, 0.7481, 0.8987], ["O", 0.7693, 0.1971, 0.4346], ["O", 0.6189, 0.608, 0.4165], ["Ta", 0.7536, 0.799, 0.6217], ["O", 0.2686, 0.226, 0.4415], ["O", 0.1887, 0.9797, 0.9617], ["Ta", 0.9256, 0.5766, 0.5997], ["O", 0.3704, 0.8709, 0.9942], ["O", 0.2435, 0.8983, 0.734], ["O", 0.7114, 0.7302, 0.6703], ["O", 0.2476, 0.6682, 0.6815], ["O", 0.7658, 0.2241, 0.8239], ["O", 0.3692, 0.6187, 0.8852], ["O", 0.7663, 0.0468, 0.889], ["Si", 0.7968, 0.5924, 0.7984], ["O", 0.5023, 0.0903, 0.4335], ["O", 0.928, 0.4271, 0.7051], ["O", 0.4266, 0.9968, 0.6389], ["O", 0.1112, 0.6295, 0.5018], ["O", 0.7642, 0.6471, 0.5918], ["O", 0.9338, 0.7508, 0.6252], ["O", 0.7144, 0.0553, 0.9691], ["Si", 0.9692, 0.3145, 0.9079], ["O", 0.3764, 0.9363, 0.5697], ["Ta", 0.6356, 0.8709, 0.6988], ["O", 0.0203, 0.507, 0.4429], ["O", 0.2338, 0.9782, 0.8128], ["O", 0.5012, 0.7096, 0.9554], ["Ta", 0.3975, 0.6264, 0.7059], ["O", 0.6959, 0.6986, 0.8063], ["Ta", 0.8647, 0.0855, 0.8419], ["O", 0.4899, 0.7625, 0.6967], ["O", 0.1913, 0.8353, 0.6202], ["O", 0.7892, 0.0079, 0.4843], ["O", 0.8664, 0.3903, 0.9944], ["Ta", 0.9645, 0.7511, 0.8652], ["O", 0.0784, 0.7444, 0.969], ["O", 0.8799, 0.4325, 0.6277], ["Ta", 0.1993, 0.571, 0.7904], ["O", 0.3068, 0.4265, 0.7769], ["O", 0.2741, 0.2125, 0.8289], ["O", 0.6218, 0.6374, 0.8907], ["Si", 0.9575, 0.5552, 0.7279], ["O", 0.3533, 0.382, 0.8979], ["O", 0.3288, 0.6597, 0.7584], ["O", 0.242, 0.1132, 0.6834], ["O", 0.1959, 0.7526, 0.4394], ["Ta", 0.7388, 0.5454, 0.917], ["O", 0.8536, 0.4148, 0.9064]]}, "structure_after_r2scan": {"lattice_angstrom": [[10.88, 0.0, 0.0], [0.0, 10.88, 0.0], [0.0, 0.0, 34.186]], "sites_fractional": [["Si", 0.0084, 0.0142, 0.387], ["Si", 0.2154, 0.2132, 0.3961], ["Si", 0.9799, 0.4812, 0.3971], ["Si", 0.2739, 0.7844, 0.3986], ["Si", 0.4702, 0.9958, 0.3962], ["Si", 0.7847, 0.2636, 0.3908], ["Si", 0.5243, 0.4961, 0.4025], ["Si", 0.7111, 0.723, 0.402], ["Si", 0.1277, 0.3768, 0.3599], ["Si", 0.3645, 0.1248, 0.3547], ["Si", 0.1302, 0.8714, 0.3554], ["Si", 0.3771, 0.6196, 0.3653], ["Si", 0.6269, 0.3704, 0.358], ["Si", 0.876, 0.1249, 0.3491], ["Si", 0.6178, 0.875, 0.3617], ["Si", 0.8693, 0.6307, 0.3619], ["Si", 0.0065, 0.2564, 0.316], ["Si", 0.2475, 0.9977, 0.3153], ["Si", 0.9967, 0.7472, 0.319], ["Si", 0.2535, 0.5025, 0.3205], ["Si", 0.4985, 0.25, 0.3181], ["Si", 0.7426, 0.9928, 0.3177], ["Si", 0.4962, 0.7469, 0.3205], ["Si", 0.7515, 0.5013, 0.319], ["Si", 0.125, 0.125, 0.2785], ["Si", 0.375, 0.375, 0.2785], ["Si", 0.125, 0.625, 0.2785], ["Si", 0.375, 0.875, 0.2785], ["Si", 0.625, 0.125, 0.2785], ["Si", 0.875, 0.375, 0.2785], ["Si", 0.625, 0.625, 0.2785], ["Si", 0.875, 0.875, 0.2785], ["Si", 0.0, 0.0, 0.2387], ["Si", 0.25, 0.25, 0.2387], ["Si", 0.0, 0.5, 0.2387], ["Si", 0.25, 0.75, 0.2387], ["Si", 0.5, 0.0, 0.2387], ["Si", 0.75, 0.25, 0.2387], ["Si", 0.5, 0.5, 0.2387], ["Si", 0.75, 0.75, 0.2387], ["Si", 0.125, 0.375, 0.1989], ["Si", 0.375, 0.125, 0.1989], ["Si", 0.125, 0.875, 0.1989], ["Si", 0.375, 0.625, 0.1989], ["Si", 0.625, 0.375, 0.1989], ["Si", 0.875, 0.125, 0.1989], ["Si", 0.625, 0.875, 0.1989], ["Si", 0.875, 0.625, 0.1989], ["Si", 0.0, 0.25, 0.1591], ["Si", 0.25, 0.0, 0.1591], ["Si", 0.0, 0.75, 0.1591], ["Si", 0.25, 0.5, 0.1591], ["Si", 0.5, 0.25, 0.1591], ["Si", 0.75, 0.0, 0.1591], ["Si", 0.5, 0.75, 0.1591], ["Si", 0.75, 0.5, 0.1591], ["Si", 0.125, 0.125, 0.1193], ["Si", 0.375, 0.375, 0.1193], ["Si", 0.125, 0.625, 0.1193], ["Si", 0.375, 0.875, 0.1193], ["Si", 0.625, 0.125, 0.1193], ["Si", 0.875, 0.375, 0.1193], ["Si", 0.625, 0.625, 0.1193], ["Si", 0.875, 0.875, 0.1193], ["Si", 0.9988, 0.0068, 0.0816], ["Si", 0.2486, 0.2491, 0.0777], ["Si", 0.0085, 0.4969, 0.0795], ["Si", 0.2512, 0.7448, 0.0804], ["Si", 0.5016, 0.9988, 0.078], ["Si", 0.7484, 0.2507, 0.0789], ["Si", 0.4996, 0.4995, 0.0793], ["Si", 0.7486, 0.7505, 0.0805], ["Si", 0.1271, 0.3737, 0.035], ["Si", 0.3746, 0.1239, 0.0373], ["Si", 0.1254, 0.8797, 0.0461], ["Si", 0.3733, 0.6199, 0.0387], ["Si", 0.6233, 0.3772, 0.0384], ["Si", 0.8798, 0.129, 0.0398], ["Si", 0.6253, 0.8683, 0.0381], ["Si", 0.8876, 0.634, 0.0443], ["Si", 0.9686, 0.2787, 0.9973], ["Si", 0.2633, 0.9706, 0.0032], ["Si", 0.9876, 0.782, 0.005], ["Si", 0.2774, 0.4763, 0.9963], ["Si", 0.4827, 0.2664, 0.9986], ["Si", 0.7779, 0.9781, 0.0047], ["Si", 0.475, 0.7631, 0.9993], ["Si", 0.7758, 0.4976, 0.0082], ["O", 0.4199, 0.4882, 0.6663], ["O", 0.7111, 0.9894, 0.8155], ["Ta", 0.5085, 0.3223, 0.9061], ["Ta", 0.3617, 0.2686, 0.7835], ["O", 0.5305, 0.8182, 0.8513], ["O", 0.7521, 0.7954, 0.4423], ["O", 0.1011, 0.1181, 0.4051], ["O", 0.0013, 0.1535, 0.4843], ["Ta", 0.0256, 0.466, 0.4963], ["O", 0.0911, 0.3911, 0.9002], ["O", 0.1189, 0.6672, 0.8924], ["O", 0.9443, 0.1945, 0.878], ["O", 0.6102, 0.426, 0.9365], ["O", 0.5027, 0.4998, 0.7328], ["O", 0.9534, 0.8195, 0.4819], ["O", 0.5189, 0.0087, 0.7099], ["O", 0.1928, 0.5, 0.8392], ["O", 0.4833, 0.3965, 0.4373], ["O", 0.9006, 0.8894, 0.8428], ["O", 0.9583, 0.5247, 0.5487], ["Ta", 0.0946, 0.7357, 0.656], ["O", 0.7373, 0.4494, 0.8048], ["Ta", 0.5143, 0.3744, 0.695], ["O", 0.2342, 0.5293, 0.9535], ["Ta", 0.6268, 0.056, 0.921], ["O", 0.6274, 0.2334, 0.4894], ["O", 0.8577, 0.6809, 0.9004], ["O", 0.874, 0.3776, 0.4018], ["O", 0.3218, 0.8279, 0.9085], ["O", 0.1822, 0.1002, 0.5448], ["O", 0.0903, 0.0589, 0.613], ["O", 0.5247, 0.2074, 0.9552], ["O", 0.9174, 0.6227, 0.8255], ["Ta", 0.8457, 0.3243, 0.6665], ["O", 0.4821, 0.2374, 0.6563], ["O", 0.7512, 0.585, 0.9691], ["O", 0.0528, 0.8901, 0.8941], ["O", 0.1366, 0.3456, 0.5021], ["O", 0.9583, 0.1896, 0.6778], ["O", 0.037, 0.9053, 0.6789], ["O", 0.6876, 0.355, 0.6884], ["O", 0.3773, 0.887, 0.4119], ["O", 0.0824, 0.6, 0.6201], ["O", 0.182, 0.9781, 0.4777], ["Ta", 0.2007, 0.9561, 0.5772], ["Ta", 0.2905, 0.8462, 0.7794], ["O", 0.8832, 0.3614, 0.4909], ["O", 0.1688, 0.7313, 0.8053], ["Si", 0.6641, 0.3286, 0.8217], ["O", 0.0258, 0.1039, 0.8123], ["O", 0.3812, 0.3708, 0.985], ["Si", 0.8494, 0.8986, 0.4573], ["O", 0.3663, 0.1919, 0.5026], ["O", 0.8123, 0.9493, 0.591], ["Ta", 0.1802, 0.1459, 0.4907], ["Ta", 0.0745, 0.0636, 0.6661], ["O", 0.6133, 0.3767, 0.8639], ["Ta", 0.1635, 0.8345, 0.929], ["O", 0.4243, 0.2494, 0.7262], ["O", 0.5794, 0.8402, 0.6031], ["Ta", 0.4792, 0.2335, 0.4644], ["O", 0.5341, 0.288, 0.7989], ["Ta", 0.8261, 0.1914, 0.4859], ["O", 0.8809, 0.8778, 0.989], ["O", 0.5342, 0.1603, 0.8859], ["O", 0.5548, 0.9086, 0.9208], ["O", 0.7743, 0.2096, 0.6282], ["Ta", 0.2218, 0.5119, 0.8971], ["Ta", 0.742, 0.1021, 0.5871], ["O", 0.2294, 0.1595, 0.7623], ["Ta", 0.6226, 0.8501, 0.805], ["O", 0.9256, 0.9478, 0.4201], ["O", 0.4657, 0.8703, 0.7793], ["Si", 0.4895, 0.956, 0.5974], ["O", 0.8377, 0.5921, 0.753], ["O", 0.8029, 0.1765, 0.5437], ["Ta", 0.4095, 0.1063, 0.6818], ["Ta", 0.12, 0.7958, 0.4871], ["O", 0.6974, 0.8545, 0.748], ["Si", 0.1738, 0.1109, 0.8051], ["O", 0.9887, 0.244, 0.9512], ["O", 0.0665, 0.5203, 0.758], ["O", 0.7218, 0.9502, 0.6619], ["O", 0.1375, 0.8474, 0.542], ["O", 0.9981, 0.6587, 0.6979], ["O", 0.5731, 0.0712, 0.5817], ["Ta", 0.4796, 0.7407, 0.9003], ["O", 0.7758, 0.1933, 0.4326], ["O", 0.62, 0.6086, 0.4162], ["Ta", 0.7484, 0.8023, 0.6223], ["O", 0.2679, 0.2256, 0.4408], ["O", 0.1872, 0.9783, 0.9614], ["Ta", 0.9205, 0.5815, 0.5977], ["O", 0.3694, 0.8689, 0.9927], ["O", 0.2448, 0.8942, 0.7332], ["O", 0.6988, 0.7261, 0.669], ["O", 0.2406, 0.6661, 0.6809], ["O", 0.7639, 0.217, 0.8236], ["O", 0.3701, 0.6119, 0.8861], ["O", 0.7644, 0.0443, 0.8891], ["Si", 0.797, 0.5858, 0.7986], ["O", 0.5042, 0.0918, 0.4323], ["O", 0.9252, 0.4263, 0.704], ["O", 0.4235, 0.0006, 0.638], ["O", 0.1156, 0.6315, 0.5021], ["O", 0.7614, 0.6555, 0.5898], ["O", 0.9265, 0.7546, 0.6261], ["O", 0.7156, 0.0546, 0.9689], ["Si", 0.9695, 0.3078, 0.908], ["O", 0.3719, 0.935, 0.5691], ["Ta", 0.6292, 0.8667, 0.7001], ["O", 0.0236, 0.5113, 0.4419], ["O", 0.2339, 0.9752, 0.8123], ["O", 0.5007, 0.7047, 0.9564], ["Ta", 0.39, 0.6223, 0.7053], ["O", 0.695, 0.6909, 0.8068], ["Ta", 0.8631, 0.079, 0.8427], ["O", 0.4824, 0.7574, 0.6963], ["O", 0.1871, 0.8418, 0.6214], ["O", 0.7957, 0.0078, 0.4834], ["O", 0.8668, 0.3885, 0.9933], ["Ta", 0.9657, 0.7445, 0.8652], ["O", 0.0753, 0.7415, 0.9682], ["O", 0.8753, 0.4384, 0.6264], ["Ta", 0.1963, 0.5657, 0.7903], ["O", 0.3035, 0.422, 0.7754], ["O", 0.2693, 0.2107, 0.8281], ["O", 0.6223, 0.6312, 0.8913], ["Si", 0.9551, 0.5532, 0.7274], ["O", 0.3506, 0.3758, 0.8973], ["O", 0.3256, 0.6554, 0.7582], ["O", 0.2334, 0.1114, 0.6809], ["O", 0.1983, 0.755, 0.439], ["Ta", 0.7384, 0.5366, 0.9172], ["O", 0.854, 0.4069, 0.9057]]}, "definitions": "The barrier for holes is the channel's valence edge less the insulator's, and that for electrons is the insulator's conduction edge less the channel's. By our own rule, the glass's valence edge passes over one filled level for every 20 anions, which in oxides usually puts it 0.2 to 0.7 eV under the highest, and with nitrogen can put it further. Its conduction edge passes over up to as many empty levels that are spread over fewer than ten atoms.", "run_times": ["r²SCAN and HSE06 on the channel's crystal in our DFT code (8 atoms): 26 s on 16 vCPUs (Intel Xeon).", "melt, quench and vibrations of the glass with PET-MAD, 6 runs (102 atoms): 1,055 to 2,287 s each on 4 vCPUs (AMD EPYC, Intel Xeon).", "r²SCAN relaxation of the glass in our DFT code, 6 runs (102 atoms): 179 to 364 s each on 16 vCPUs (AMD EPYC, Intel Xeon).", "levels of the glass in our DFT code, once with HSE06 and twice with dielectric-dependent PBE0, 6 runs (102 atoms): 189 to 661 s each on 16 vCPUs (AMD EPYC, Intel Xeon).", "melt and quench of the insulator on the channel with PET-MAD, 10 runs (223 atoms): 658 to 1,407 s each on 16 vCPUs (AMD EPYC, Intel Xeon).", "r²SCAN relaxation of the stack in our DFT code, 10 runs (223 atoms): 102 to 227 s each on 16 vCPUs (AMD EPYC)."]}